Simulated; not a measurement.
{"formula": "LiLu2Ir", "space_group": "Fm-3m", "property": "Mössbauer parameters", "of": {"nucleus": "193Ir"}, "method": {"name": "r²SCAN", "program": "dft", "known_error": "In our tests its isomer shifts missed 7 measured ones by 0.12 mm/s on average, of a range of 2.5, but none was in an alloy."}, "notes": ["The parameters are for atoms at rest. They are calculated with harder PAW data than usual. Velocities are for the γ ray of 73 keV.", "The isomer shift is against Ir metal, from the density at the nucleus by a straight line that is fitted to the measured shifts of 7 sites. So few sites make the known error itself unsure, and five of them are complex ions, which we calculated in salts of our own choice.", "The values leave out spin–orbit coupling."], "values": {"sites": {"Ir": {"isomer_shift_mm_per_s": 2.03, "quadrupole_splitting_mm_per_s": 0}}}, "structure": {"cell": {"a": 6.763}, "sites": [["Li", "4a", 0, 0, 0], ["Lu", "8c", 0.25, 0.25, 0.25], ["Ir", "4b", 0.5, 0.5, 0.5]], "relaxed_in": "r²SCAN", "starting_structure": "a calculated one from the Materials Project"}, "ground_state": {"method": "r²SCAN", "program": "dft", "energy_above_hull_meV_per_atom": 0, "magnetic_order": "none"}, "notes_on_the_results": {"notes": ["By Löwdin's projections, Ir's d orbitals hold 8.08 electrons. These counts move charge from anions to cations, so they compare only between sites with like neighbours, and to about 0.03 electron."]}, "run_times": {"this_property": ["r²SCAN single point with electric field gradients, 2 runs (4 atoms, 800 eV cutoff): 48 s (17×17×17 k-mesh) and 1.9 min (24×24×24 k-mesh) on 4 vCPUs (Intel Xeon).", "r²SCAN single point (4 atoms, 14×14×14 k-mesh): 15 s on 4 vCPUs (Intel Xeon).", "Together these used 12 vCPU-minutes."]}}